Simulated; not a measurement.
{"series": "Exchange of X in Rh(CO)2X with NH3, in the gas", "what_changes": "the ligand X", "about": "These values are gathered from the members' own records, and the series may have further members that aren't given here. A pair of members is compared in the methods that have both. The methods disagree on it if two put it in opposite orders, each by more than any stated margin, and it's otherwise too close to tell if one is within that margin. Signs are counted likewise. A percentage is null where the mean size is within the margin. Agreement between methods doesn't show that they're right.", "quantities": [{"quantity": "the reaction's enthalpy at 298 K, in kJ/mol", "methods_and_checks": ["Single points, in Gaussian bases, on PBE0-D3(BJ) structures, with shared vibrational and spin–orbit terms. CCSD(T) is in a triple-zeta basis, with MP2's correction to quadruple zeta. A member may never have been made. The check that follows covers only the members that are marked as within it. On 30 measured exchange enthalpies (nearly all the mean, per ligand, of replacing all of a centre's halides, methyls or hydrides with HF or water), ωB97M-V is off by a mean of 5 kJ/mol (11%), and passes the marks that were set beforehand."], "members": [{"member": "RhCp(CO)2 (X = Cp)", "ωB97M-V": 188.1, "PBE0-D3(BJ)": 180.7, "r²SCAN-D4": 173.0, "ωB97M(2)": 205.7, "CCSD(T)": 189.2}, {"member": "Rh(MeCp)(CO)2 (X = MeCp, methylcyclopentadienyl)", "ωB97M-V": 187.8, "PBE0-D3(BJ)": 179.9, "r²SCAN-D4": 172.8, "ωB97M(2)": 207.2, "CCSD(T)": 190.9}, {"member": "Rh(EtCp)(CO)2 (X = EtCp, ethylcyclopentadienyl)", "ωB97M-V": 189.7, "PBE0-D3(BJ)": 181.7, "r²SCAN-D4": 174.1, "ωB97M(2)": 209.4, "CCSD(T)": 193.2}, {"member": "Rh(C5Me5)(CO)2 (X = C5Me5, pentamethylcyclopentadienyl)", "ωB97M-V": 191.1, "PBE0-D3(BJ)": 185.4, "r²SCAN-D4": 179.0, "ωB97M(2)": 214.9, "CCSD(T)": 198.1}, {"member": "Rh(allyl)(CO)2 (X = allyl, allyl)", "ωB97M-V": 117.5, "PBE0-D3(BJ)": 111.0, "r²SCAN-D4": 104.1, "ωB97M(2)": 123.3, "CCSD(T)": 113.1}, {"member": "RhCl(CO)2 (X = Cl)", "ωB97M-V": 89.6, "PBE0-D3(BJ)": 84.7, "r²SCAN-D4": 79.0, "ωB97M(2)": 80.3, "CCSD(T)": 76.4}, {"member": "Rh(hfac)(CO)2 (X = hfac, hexafluoroacetylacetonato)", "ωB97M-V": 174.1, "PBE0-D3(BJ)": 158.6, "r²SCAN-D4": 160.8, "ωB97M(2)": 175.4, "CCSD(T)": 170.1}, {"member": "Rh(thd)(CO)2 (X = thd, 2,2,6,6-tetramethyl-3,5-heptanedionato)", "ωB97M-V": 159.5, "PBE0-D3(BJ)": 145.6, "r²SCAN-D4": 148.5, "ωB97M(2)": 164.8, "CCSD(T)": 160.5}, {"member": "Rh(Me-amd)(CO)2 (X = Me-amd, N,N'-dimethylacetamidinato)", "ωB97M-V": 132.6, "PBE0-D3(BJ)": 127.1, "r²SCAN-D4": 125.4, "ωB97M(2)": 142.7, "CCSD(T)": 138.9}, {"member": "Rh(iPr-amd)(CO)2 (X = iPr-amd, N,N'-diisopropylacetamidinato)", "ωB97M-V": 143.8, "PBE0-D3(BJ)": 137.2, "r²SCAN-D4": 135.9, "ωB97M(2)": 156.1, "CCSD(T)": 152.9}], "agreement": {"margin": 4.0, "all methods": {"on_each_member's_sign": {"agree": 10, "disagree": 0}, "on_each_pair's_order": {"agree": 39, "disagree": 0, "too_close_to_tell": 6}}, "PBE0-D3(BJ) against ωB97M-V": {"on_each_member's_sign": {"agree": 10, "disagree": 0}, "on_each_pair's_order": {"agree": 39, "disagree": 0, "too_close_to_tell": 6}, "mean_difference": -8.19, "mean_absolute_difference_as_percent_of_the_mean_size": 5.2, "mean_absolute_difference_in_changes_between_members_as_percent_of_their_mean_size": 9.3}, "r²SCAN-D4 against ωB97M-V": {"on_each_member's_sign": {"agree": 10, "disagree": 0}, "on_each_pair's_order": {"agree": 39, "disagree": 0, "too_close_to_tell": 6}, "mean_difference": -12.1, "mean_absolute_difference_as_percent_of_the_mean_size": 7.7, "mean_absolute_difference_in_changes_between_members_as_percent_of_their_mean_size": 8.5}, "ωB97M(2) against ωB97M-V": {"on_each_member's_sign": {"agree": 10, "disagree": 0}, "on_each_pair's_order": {"agree": 39, "disagree": 0, "too_close_to_tell": 6}, "mean_difference": 10.6, "mean_absolute_difference_as_percent_of_the_mean_size": 7.9, "mean_absolute_difference_in_changes_between_members_as_percent_of_their_mean_size": 29.0}, "CCSD(T) against ωB97M-V": {"on_each_member's_sign": {"agree": 10, "disagree": 0}, "on_each_pair's_order": {"agree": 39, "disagree": 0, "too_close_to_tell": 6}, "mean_difference": 0.95, "mean_absolute_difference_as_percent_of_the_mean_size": 3.3, "mean_absolute_difference_in_changes_between_members_as_percent_of_their_mean_size": 18.5}}}, {"quantity": "the saddle point's enthalpy over the separate reactants at 298 K, in kJ/mol", "methods_and_checks": ["Single points, in Gaussian bases, on PBE0-D3(BJ) structures, with shared vibrational and spin–orbit terms. CCSD(T) is in a triple-zeta basis, with MP2's correction to quadruple zeta. A member may never have been made. The check that follows covers only the members that are marked as within it. A check on 9 measured activation energies (of β-hydride elimination from alkyls of B, Al and Ga, and of the decay of SiH4, Si2H6 and GeH4) missed its marks, as only 5 gave a saddle in PBE0. With ωB97M-V added for such saddles, 9 of the same cases give one, and ωB97M-V is off by a mean of 10 kJ/mol (6.3%), and most on Si2H6, whose saddle lies under its products. Its changes between like molecules are 83% off, and too few are clear for a verdict. Any complex of the two reactants isn't calculated here. Where a Lewis acid meets a base such as NH3 or H2O, the barrier from their complex can be higher by 100 kJ/mol or more."], "members": [{"member": "RhCp(CO)2 (X = Cp)", "note": "In enthalpy the saddle lies below the separate products, so parting those takes more than this barrier.", "ωB97M-V": 134.0, "PBE0-D3(BJ)": 119.5, "r²SCAN-D4": 108.2, "ωB97M(2)": 141.1, "CCSD(T)": 133.0}, {"member": "Rh(MeCp)(CO)2 (X = MeCp, methylcyclopentadienyl)", "note": "In enthalpy the saddle lies below the separate products, so parting those takes more than this barrier.", "ωB97M-V": 130.2, "PBE0-D3(BJ)": 114.0, "r²SCAN-D4": 102.7, "ωB97M(2)": 138.4, "CCSD(T)": 130.8}, {"member": "Rh(EtCp)(CO)2 (X = EtCp, ethylcyclopentadienyl)", "note": "In enthalpy the saddle lies below the separate products, so parting those takes more than this barrier.", "ωB97M-V": 129.1, "PBE0-D3(BJ)": 116.0, "r²SCAN-D4": 105.3, "ωB97M(2)": 137.8, "CCSD(T)": 129.8}, {"member": "Rh(C5Me5)(CO)2 (X = C5Me5, pentamethylcyclopentadienyl)", "note": "In enthalpy the saddle lies below the separate products, so parting those takes more than this barrier.", "ωB97M-V": 148.5, "PBE0-D3(BJ)": 135.2, "r²SCAN-D4": 123.4, "ωB97M(2)": 158.4, "CCSD(T)": 149.4}, {"member": "Rh(allyl)(CO)2 (X = allyl, allyl)", "note": "In enthalpy the saddle lies below the separate products, so parting those takes more than this barrier.", "ωB97M-V": 86.5, "PBE0-D3(BJ)": 64.9, "r²SCAN-D4": 53.3, "ωB97M(2)": 84.7, "CCSD(T)": 82.7}, {"member": "Rh(Me-amd)(CO)2 (X = Me-amd, N,N'-dimethylacetamidinato)", "note": "The saddle lies below the separate reactants, which first bind to each other. In enthalpy the saddle lies below the separate products, so parting those takes more than this barrier.", "ωB97M-V": -9.2, "PBE0-D3(BJ)": -20.2, "r²SCAN-D4": -21.9, "ωB97M(2)": -8.4, "CCSD(T)": -9.0}, {"member": "Rh(iPr-amd)(CO)2 (X = iPr-amd, N,N'-diisopropylacetamidinato)", "note": "In enthalpy the saddle lies below the separate products, so parting those takes more than this barrier.", "ωB97M-V": 11.4, "PBE0-D3(BJ)": 0.9, "r²SCAN-D4": -1.0, "ωB97M(2)": 13.2, "CCSD(T)": 12.5}], "agreement": {"margin": 4.0, "all methods": {"on_each_member's_sign": {"agree": 6, "disagree": 0, "too_close_to_tell": 1}, "on_each_pair's_order": {"agree": 18, "disagree": 0, "too_close_to_tell": 3}}, "PBE0-D3(BJ) against ωB97M-V": {"on_each_member's_sign": {"agree": 6, "disagree": 0, "too_close_to_tell": 1}, "on_each_pair's_order": {"agree": 18, "disagree": 0, "too_close_to_tell": 3}, "mean_difference": -14.3, "mean_absolute_difference_as_percent_of_the_mean_size": 15.4, "mean_absolute_difference_in_changes_between_members_as_percent_of_their_mean_size": 5.9}, "r²SCAN-D4 against ωB97M-V": {"on_each_member's_sign": {"agree": 6, "disagree": 0, "too_close_to_tell": 1}, "on_each_pair's_order": {"agree": 18, "disagree": 0, "too_close_to_tell": 3}, "mean_difference": -22.9, "mean_absolute_difference_as_percent_of_the_mean_size": 24.7, "mean_absolute_difference_in_changes_between_members_as_percent_of_their_mean_size": 12.3}, "ωB97M(2) against ωB97M-V": {"on_each_member's_sign": {"agree": 7, "disagree": 0}, "on_each_pair's_order": {"agree": 18, "disagree": 0, "too_close_to_tell": 3}, "mean_difference": 4.96, "mean_absolute_difference_as_percent_of_the_mean_size": 5.9, "mean_absolute_difference_in_changes_between_members_as_percent_of_their_mean_size": 7.5}, "CCSD(T) against ωB97M-V": {"on_each_member's_sign": {"agree": 7, "disagree": 0}, "on_each_pair's_order": {"agree": 18, "disagree": 0, "too_close_to_tell": 3}, "mean_difference": -0.186, "mean_absolute_difference_as_percent_of_the_mean_size": 1.3, "mean_absolute_difference_in_changes_between_members_as_percent_of_their_mean_size": 2.5}}}]}